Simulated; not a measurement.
{"formula": "MoIr3", "space_group": "P6_3/mmc", "property": "surface energy and work function", "of": {"face": "(1 0 -1 1)", "termination": "MoIr, with 2 Ir at 1.08 Å beneath it as cut"}, "method": {"name": "r²SCAN on a slab", "program": "dft", "known_error": "In our r²SCAN tests, work functions were 0.2 eV too low on average and up to 0.7 (37 faces of 16 crystals), and five elements' mean surface energies within 21% of measurement; compounds' are untested."}, "notes": ["The surface stress is rough: in our test on one face of a metal, it went from 0.8 to 1.9 N/m with the mesh and the thickness.", "The cut breaks 28.1 Ir–Ir (2.71 to 2.75 Å) and 28.1 Mo–Ir (2.71 to 2.75 Å) bonds per nm², for the two new faces together.", "The slab is bare and stoichiometric. A learned potential (PET-OMat) chose its cut and starting positions, from which r²SCAN relaxed it. A reconstruction may have been missed, and no other thickness was tried.", "The values leave out spin–orbit coupling."], "values": {"surface_energy_J_per_m2": 3.25, "work_function_eV": 4.61, "tensile_surface_stress_averaged_over_directions_N_per_m": 3.9, "outer_atoms_move_out_from_slab_middle_A": {"Mo": -0.2, "Ir": -0.15}}, "structure": {"cell": {"a": 5.502, "c": 4.387}, "sites": [["Mo", "2c", "1/3", "2/3", 0.25], ["Ir", "6h", 0.8336, 0.6672, 0.25]], "relaxed_in": "r²SCAN", "starting_structure": "a measured one from the Crystallography Open Database", "slab": {"atoms": 32, "thickness_A": 12.9, "surface_cell": {"a": 5.5, "b": 7.04, "gamma": 67.0}}}, "ground_state": {"method": "r²SCAN", "program": "dft", "energy_above_hull_meV_per_atom": 0, "magnetic_order": "none"}, "run_times": {"this_property": ["The learned potential PET-OMat, first guess at the structure, which DFT may not use (8 atoms): 10 s on 4 vCPUs (AMD EPYC).", "The learned potential PET-OMat, screening and relaxations of candidate slabs, 3 runs (at most 112 atoms): from 29 s (1 face) to 82 s (12 faces) on 16 vCPUs, summing to 2.4 min.", "r²SCAN relaxation in a fixed cell, 3 runs (cell with vacuum): from 26 s (24 atoms, 49 k-points, 4 steps) to 3.0 min (32 atoms, 49 k-points, 5 steps) on 16 vCPUs (AMD EPYC), summing to 4.4 min.", "r²SCAN single point, 3 runs (cell with vacuum): from 29 s (24 atoms, 100 k-points) to 55 s (32 atoms, 100 k-points) on 16 vCPUs (AMD EPYC), summing to 1.9 min.", "r²SCAN single point, 3 runs (8 atoms): from 13 s (1,500 k-points) to 80 s (2,100 k-points) on 4 vCPUs (Intel Xeon), summing to 2.8 min.", "Together these used 2.5 vCPU-hours.", "These runs were for 3 cuts of its faces together."]}}